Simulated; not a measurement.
{"formula": "LaMg3Bi3", "space_group": "P6_3/m", "property": "Bader charges", "method": {"name": "r²SCAN+rVV10, with Bader's analysis of the density", "program": "our DFT code", "known_error": "In our tests on over 100 crystals, our DFT code's and VASP's mean charges of an element differed by 0.01 e in the median, and by about 0.3 e at most, in perchlorates, where our DFT code's match a calculation with all the electrons."}, "notes": ["A Bader charge is not an oxidation state: in a salt it's usually smaller, and in an alloy it also counts how the atoms share the space.", "Our own script averages the atoms' charges, and gives any maximum of the density on a bond between two like atoms of a non-metal or metalloid to those atoms.", "The values leave out spin–orbit coupling.", "The remaining notes are on the crystal's structure and ground state.", "The ground state's two gaps alone don't show whether spin–orbit coupling has inverted the bands.", "Without spin–orbit coupling, the gap in r²SCAN+rVV10 of a compound of Pb, Bi or Po can be far wider than the real one, as it is in PbTe and Bi₂Te₃.", "With spin–orbit coupling a gap in r²SCAN+rVV10 is usually too narrow, unless the bands are inverted, so it needn't be nearer the real one than the gap without."], "caution": "The crystal's structure or ground state is in some doubt; see the notes after the results.", "values": {"mean_charges_e": {"La": 1.55, "Mg": 1.52, "Bi": -2.04}, "mean_basin_volumes_Å3": {"La": 26.4, "Mg": 8.5, "Bi": 59.0}}, "structure": {"cell": {"a": 11.534, "c": 4.54}, "sites": [["La", "2c", "1/3", "2/3", 0.25], ["Mg", "6h", 0.4073, 0.0438, 0.25], ["Bi", "6h", 0.4294, 0.3026, 0.25]], "relaxed_in": "r²SCAN+rVV10", "starting_structure": "a calculated one from the Alexandria database"}, "ground_state": {"method": "r²SCAN+rVV10", "program": "our DFT code", "energy_above_hull_meV_per_atom": 116, "magnetic_order": "none"}, "notes_on_the_results": {"notes": ["The basins leave out 12% of the cell, where the density is under 0.001 electrons per bohr³.", "The remaining notes are on the crystal's structure and ground state.", "The crystal lies 116 meV per atom above another structure of this formula, one built by analogy with a form of AcMg₃Bi₃, in space group R-3."]}, "run_times": {"this_property": ["Our DFT code, r²SCAN+rVV10 single point with Bader charges (14 atoms, 128 k-points): 12 s on 16 vCPUs (AMD EPYC)."]}}